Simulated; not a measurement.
{"formula": "Pd6Pt2Sn", "space_group": "C2/m", "property": "Bader charges", "method": {"name": "r²SCAN, with Bader's analysis of the density", "program": "our DFT code", "known_error": "In our tests on over 100 crystals, our DFT code's and VASP's mean charges of an element differed by 0.01 e in the median, and by about 0.3 e at most, in perchlorates, where our DFT code's match a calculation with all the electrons."}, "notes": ["Sites are numbered by element in the order of the structure's list, and are given only where an element's atoms differ by 0.05 e or more.", "A Bader charge is not an oxidation state: in a salt it's usually smaller, and in an alloy it also counts how the atoms share the space.", "Our own script averages the atoms' charges, and gives any maximum of the density on a bond between two like atoms of a non-metal or metalloid to those atoms.", "Electrons between the atoms, as in an electride, count as an atom's unless the density has a maximum there.", "The values leave out spin–orbit coupling."], "structure": {"cell": {"a": 11.652, "b": 3.992, "c": 6.278, "beta": 107.89}, "sites": [["Pd", "4i", 0.1116, 0, 0.6679], ["Pd", "4i", 0.2226, 0, 0.334], ["Pd", "4i", 0.3347, 0, 0.9996], ["Pt", "4i", 0.4437, 0, 0.6616], ["Sn", "2a", 0, 0, 0]], "relaxed_in": "r²SCAN", "starting_structure": "a calculated one from the Alexandria database"}, "values": {"mean_charges_e": {"Pd": -0.06, "Pt": -0.35, "Sn": 1.07}, "charges_of_unlike_sites_e": {"Pd1": -0.03, "Pd2": -0.04, "Pd3": -0.11}, "mean_basin_volumes_Å3": {"Pd": 15.1, "Pt": 17.2, "Sn": 14.2}}, "ground_state": {"method": "r²SCAN", "program": "our DFT code", "energy_above_hull_meV_per_atom": 17, "magnetic_order": "none"}, "run_times": {"this_property": ["Our DFT code, r²SCAN single point with Bader charges (9 atoms, 720 k-points): 20 s on 16 vCPUs (AMD EPYC)."]}}